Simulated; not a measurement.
{"formula": "C12H9EuN2O8", "space_group": "Cc", "property": "band gap", "method": {"name": "HSE06, without phonons or spin–orbit coupling", "program": "dft", "known_error": "We have no test on trivalent europium, whose empty 4f level may set the gap, and in our tests on three chalcogenides of divalent europium, whose gaps start from 4f levels, HSE06 was 1 to 1.5 eV narrower than the measured gap."}, "notes": ["The least direct gap is taken within one spin.", "HSE06 with spin–orbit coupling isn't set up here for magnets.", "Spin–orbit coupling, which is left out, splits a partly filled f shell, and may change this gap markedly.", "Coordinates of k are in the reciprocal axes of the conventional cell.", "The remaining notes are on the crystal's structure and ground state.", "r²SCAN puts Eu's filled 4f levels too high, which narrows the gap of a compound of divalent Eu or closes it, and its volume can be 5% too small. It also binds trivalent Eu too weakly, by about 0.6 eV for each Eu atom beyond its usual error, in our test against measurement.", "r²SCAN+rVV10 can choose the wrong magnetic order, or give one to a crystal that really has none."], "caution": "The crystal's structure or ground state is in some doubt; see the notes after the results.", "structure": {"cell": {"a": 17.753, "b": 10.293, "c": 7.255, "beta": 97.44}, "sites": [["N", "4a", 0, 0.0881, 0], ["N", "4a", 0.0279, 0.3178, 0.8656], ["H", "4a", 0.1154, 0.2161, 0.4103], ["H", "4a", 0.1102, 0.41, 0.2327], ["H", "4a", 0.2037, 0.0915, 0.8848], ["H", "4a", 0.2267, 0.4495, 0.8055], ["H", "4a", 0.2379, 0.1386, 0.3291], ["H", "4a", 0.2583, 0.2221, 0.1619], ["H", "4a", 0.2829, 0.1972, 0.7504], ["H", "4a", 0.3374, 0.0799, 0.7346], ["H", "4a", 0.4869, 0.2637, 0.0197], ["Eu", "4a", 0.3942, 0.2406, 0.4573], ["C", "4a", 0.0123, 0.1429, 0.4988], ["C", "4a", 0.0364, 0.4401, 0.8107], ["C", "4a", 0.0685, 0.1031, 0.9428], ["C", "4a", 0.0824, 0.1316, 0.439], ["C", "4a", 0.0879, 0.2384, 0.8972], ["C", "4a", 0.1068, 0.4913, 0.7827], ["C", "4a", 0.1128, 0.0086, 0.4129], ["C", "4a", 0.1628, 0.2858, 0.8826], ["C", "4a", 0.1702, 0.4143, 0.8209], ["C", "4a", 0.3993, 0.4658, 0.1097], ["C", "4a", 0.4662, 0.0192, 0.7775], ["C", "4a", 0.4733, 0.4701, 0.0321], ["O", "4a", 0.1796, 0.0022, 0.3514], ["O", "4a", 0.2237, 0.2149, 0.9262], ["O", "4a", 0.2675, 0.2137, 0.2976], ["O", "4a", 0.3097, 0.1497, 0.6618], ["O", "4a", 0.3609, 0.4307, 0.6064], ["O", "4a", 0.3807, 0.3604, 0.1782], ["O", "4a", 0.4049, 0.0313, 0.3199], ["O", "4a", 0.4701, 0.1303, 0.7089]], "relaxed_in": "r²SCAN+rVV10", "starting_structure": "a measured one from the Crystallography Open Database"}, "values": {"band_gap_eV": 1.84, "gap_type": "indirect, but nearly direct", "valence_top_at": "zone-boundary point k = (0.5, 0.5, 0)", "conduction_bottom_at": "Γ", "least_direct_gap_eV": 1.87, "least_direct_gap_at": "zone-boundary point k = (0.5, 0.5, 0)", "band_gap_with_spin_orbit_eV": null}, "ground_state": {"method": "r²SCAN+rVV10", "program": "dft", "energy_above_hull_meV_per_atom": 171, "band_gap_eV": 0.06, "magnetic_order": "ferromagnetic", "kind_of_order_is_decided_in_this_method": false}, "notes_on_the_results": {"notes": ["Both edges belong to the majority spin.", "The remaining notes are on the crystal's structure and ground state.", "Its Eu has a moment of about 6 μB, which marks it as trivalent, or nearly so. The real trivalent ion has no moment in its ground state, since its orbital moment, which is left out here, cancels its spin. r²SCAN+rVV10 also puts its one empty majority-spin 4f level at or just above the Fermi level, which closes any real gap or makes it far too narrow.", "The magnetic order is undecided, since the lowest states are too close to rank with confidence."]}, "run_times": {"this_property": ["HSE06 single point with band energies (64 atoms, 12 k-points, bands at 5 k-points, spin-polarised): 2.1 min on 32 vCPUs (AMD EPYC)."]}}